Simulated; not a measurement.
{"formula": "CoRu4Ga5", "space_group": "P4/mmm", "property": "magnetocrystalline anisotropy and orbital moments", "method": {"name": "r²SCAN with spin–orbit coupling, in the projected form, by second variation, summed by tetrahedra", "program": "dft", "known_error": "On 20 ferromagnetic metals in our tests, given their measured structures and orders, it had the measured easy direction for 16 and the anisotropy constant within a factor of two for 10, but another order can reverse its sign. r²SCAN has no unique form for spins that can tilt. On 60 random magnets with small cells, in the DFT code but with smearing, older PAW data and coarser k-meshes, the spin–orbit part in its multicollinear form, which we trust less, differed from the projected form's by a median of 21%, and had the other sign for 6. In the projected form, second variation came within 10% of self-consistent runs for 56 of the 58 of those that had both."}, "notes": ["In the calculated order, spins are opposed in half of the Co–Co pairs at 2.98 Å and in all at 4.22 Å. The real crystal's pattern can be another.", "The anisotropy is for 0 K, and includes the dipolar energy. We haven't tested the orbital moments against measurements.", "An element's sites are numbered as they come in the structure.", "The remaining notes are on the crystal's structure and ground state.", "r²SCAN puts the magnetic metals Cr, Fe and Co too low in energy beside many of their compounds, so one that has been made can seem unstable, most of all where that element is among its competing phases.", "r²SCAN can give a metal moments that are too large, or that the real one lacks, and can choose the wrong order."], "caution": "The crystal's structure or ground state is in some doubt; see the notes after the results.", "structure": {"cell": {"a": 2.982, "c": 14.802}, "sites": [["Co", "1a", 0, 0, 0], ["Ru", "2g", 0, 0, 0.1934], ["Ru", "2g", 0, 0, 0.3982], ["Ga", "1d", 0.5, 0.5, 0.5], ["Ga", "2h", 0.5, 0.5, 0.094], ["Ga", "2h", 0.5, 0.5, 0.2962]], "relaxed_in": "r²SCAN", "starting_structure": "a calculated one from the Alexandria database"}, "values": {"anisotropy_constant_MJ_per_m3": 0.079, "anisotropy_energy_meV_per_magnetic_atom": 0.065, "easy_axis": "a", "hard_axis": "b", "direction_is_clear_of_the_k_point_error": true, "orbital_moments_μB": {"spins along a": {"Co": 0.048, "Ru1": 0.008}, "spins along c": {"Co": 0.053, "Ru1": 0.003}}}, "ground_state": {"method": "r²SCAN", "program": "dft", "energy_above_hull_meV_per_atom": 35, "magnetic_order": "antiferromagnetic"}, "notes_on_the_results": {"notes": ["Spin–orbit coupling is added to the collinear state by second variation. In r²SCAN the spin moments within atomic spheres are Co ±0.92, Ru1 ±0.05 μB.", "The easiest direction is a. Spins along c cost 0.065 meV per magnetic atom more, and along b, the hardest, 0.139. The barrier between the first two is K = 0.079 MJ/m³, to within about 0.008 from the k-points and how they are summed. The order has less symmetry than the crystal, and this is for the domain whose spins are reversed by the shortest step along b and kept by that along a.", "In meV per magnetic atom, the energy along c less that along a is made of +0.063 from spin–orbit coupling in second variation with smearing, −0.001 from removing the smearing and +0.003 from the dipolar fields between the atoms (without a sample's shape). Half the change in each element's spin–orbit energy is Co +0.077, Ru −0.016, Ga −0.003. That splits what two elements cause together equally between them, and would add up to the first part if second order were exact.", "Orbital moments are means over a site's atoms, projected on orthogonalised (Löwdin) atomic orbitals, in second variation, and positive where parallel to the atom's spin.", "The dipolar part is summed over the spin density of the run without spin–orbit coupling. It leaves out each atom's field on itself, taking an atom to be all the points that lie nearest to it.", "In its projected form, r²SCAN sees the spin density only along the direction that is being tested, so a tilt of the spins away from that direction has no exchange field.", "The finest k-mesh has 1,600 points. The directions' energies are summed on it by tetrahedra, which have no smearing but converge more slowly with the k-mesh. The density, the spin and orbital moments and the elements' shares have a Gaussian smearing of 0.1 eV. The PAW data and the cutoff, of 561 eV, are the defaults of the DFT code.", "The remaining notes are on the crystal's structure and ground state.", "In its magnetic order, a distortion strains the crystal by up to 0.4%, which is averaged out in the structure that is given."]}, "run_times": {"this_property": ["r²SCAN single point (20 atoms, 200 k-points, spin-polarised): 29 s on 16 vCPUs (Intel Xeon).", "NumPy and SciPy, dipolar sum over the spin density: 6 s on 16 vCPUs (Intel Xeon).", "r²SCAN single point with force-theorem magnetic anisotropy, continued from the converged state (20 atoms, 200 k-points, 1,600-point k-mesh for the non-self-consistent bands, spin-polarised): 8.0 min on 16 vCPUs (Intel Xeon).", "Together these used 2.3 vCPU-hours."]}}